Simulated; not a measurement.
{"formula": "HfZrGa", "space_group": "Fmmm", "property": "plasma frequency and Fermi velocity", "method": {"name": "r²SCAN", "program": "The DFT code and BoltzTraP2 26.3.1", "known_error": "In our tests on 28 metals, its plasma frequencies missed the measured ones by 13% in the median and were mostly too high, most of all in the magnets Fe and FeSn, at 1.7 and 2.6 times the measured."}, "notes": ["BoltzTraP2 interpolated the bands from 1963 irreducible k-points. The sums over the Fermi surface are at 300 K, without spin–orbit coupling. The plasma frequency is Drude's, unscreened. All electrons are taken to have one mean free path λ, which isn't calculated. Correlations that make electrons heavier are left out."], "values": {"plasma_frequency_eV": 3.89, "rms_fermi_velocity_1e5_m_per_s": 3.74, "resistivity_times_mean_free_path_1e-16_ohm_m2": 13.3, "lowest_plasma_frequency_eV": 3.02, "highest_plasma_frequency_eV": 4.94, "resistivity_times_mean_free_path_along_best_axis_1e-16_ohm_m2": 9.16, "resistivity_times_mean_free_path_along_worst_axis_1e-16_ohm_m2": 20.0}, "structure": {"cell": {"a": 5.36, "b": 9.357, "c": 9.537}, "sites": [["Hf", "8i", 0, 0, 0.1556], ["Zr", "8h", 0, 0.348, 0], ["Ga", "8f", 0.25, 0.25, 0.25]], "relaxed_in": "r²SCAN", "starting_structure": "a calculated one from the Alexandria database"}, "ground_state": {"method": "r²SCAN", "program": "dft", "energy_above_hull_meV_per_atom": 3, "magnetic_order": "none"}, "notes_on_the_results": {"notes": ["The plasma frequency is 4.94 eV along a, 3.43 along c and 3.02 along b, with a root mean square of 3.89. On their own k-mesh, these sums have 0.82 states per eV and atom at the Fermi level.", "The resistivity times λ is 9.16 × 10⁻¹⁶ Ω m² along a, 14.9 along c and 20.0 along b, with a harmonic mean of 13.3."]}, "run_times": {"this_property": ["r²SCAN single point with band energies (6 atoms, 360 k-points, bands at 115 k-points): 16 s on 4 vCPUs (AMD EPYC).", "r²SCAN single point with band energies, 6 runs (6 atoms, 360 k-points): from 9 s (bands at 320 k-points) to 37 s (bands at 1,963 k-points) on 16 vCPUs (AMD EPYC), summing to 91 s.", "BoltzTraP2, band interpolation and Boltzmann transport, 4 runs (6 atoms, 6 bands): from 5 s (115 irreducible k-points) to 25 s (1,963 irreducible k-points) on 4 vCPUs (AMD EPYC), summing to 44 s.", "Together these used 28 vCPU-minutes."]}}